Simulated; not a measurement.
{"formula": "CaRh2B2", "space_group": "Fddd", "property": "pair of antisites", "of": {"defect": "B and Rh on each other's sites", "charge": 0}, "method": {"name": "r²SCAN supercell, relaxed in a fixed cell", "program": "dft", "known_error": "It wasn't checked against measurement; in our tests larger cells changed it by up to 0.52 eV, and may change it by more where the two atoms aren't neighbours or leave their sites."}, "notes": ["Two nearby atoms of unlike elements, from among B, Ca and Rh, were exchanged in a supercell of 60 atoms that repeats every 10.3 Å, and all atoms were relaxed in the fixed cell."], "structure": {"origin_choice": 2, "cell": {"a": 5.922, "b": 9.225, "c": 10.515}, "sites": [["Ca", "8a", 0.125, 0.125, 0.125], ["Rh", "16g", 0.125, 0.125, 0.4946], ["B", "16f", 0.125, 0.4489, 0.125]], "relaxed_in": "r²SCAN", "starting_structure": "a measured one from the Crystallography Open Database"}, "values": {"energy_to_exchange_two_nearby_atoms_eV": 2.93}, "ground_state": {"method": "r²SCAN", "program": "dft", "energy_above_hull_meV_per_atom": 0, "magnetic_order": "none"}, "notes_on_the_results": {"notes": ["The cheapest pair that stays exchanged is B–Rh (2.06 Å), whose exchange takes 2.93 eV.", "The mean distance to the atoms that were nearest to each site goes from 2.09 to 2.52 Å with Rh on B's site (3 Rh and 1 B, which end at 1.99 to 2.79 Å) and from 2.09 to 1.88 Å with B on Rh's site (1 Rh and 3 B, which end at 1.77 to 1.99 Å). Those atoms are each site's nearest before the swap, and needn't be so afterwards. The distances that shorten by 0.4 Å or more, to under 3.6 Å, are 1 Ca–Rh from 3.38 to 2.87 Å, 1 B–Rh from 3.26 to 2.11 Å, 2 B–Rh from 2.74 to 2.20 Å, 1 B–Rh from 3.16 to 2.40 Å, 1 B–Ca from 3.26 to 2.83 Å, 2 Rh–Rh from 4.42 to 3.55 Å and 1 more, which may include new bonds. In all, 1 B and 1 Rh move by 0.8 to 1.0 Å.", "A learned potential (PET-OMat) gave DFT its first guess, and found no other low minimum by pushing the atoms around this pair, leaving aside any in which it goes back. B–Ca (2.99 Å), B–Ca (3.09 Å) and Ca–Rh (3.02 Å) don't count, since on relaxing one of the two atoms goes back to its own site. Further pairs were relaxed only with that potential, which puts B–Rh (2.13 Å), B–Ca (3.38 Å) and Ca–Rh (3.26 Å) higher, though it can misrank them."]}, "run_times": {"this_property": ["The learned potential PET-OMat, relaxations of a supercell with an antisite pair (60 atoms, 7 defect positions): 68 s on 16 vCPUs (AMD EPYC).", "r²SCAN relaxation in a fixed cell, 5 runs (60 atoms, 24 k-points): from 67 s (5 steps) to 3.9 min (24 steps) on 16 vCPUs (AMD EPYC), summing to 13 min.", "r²SCAN single point, 10 runs: from 43 s (10 atoms, 1,080 k-points) to 3.2 min (60 atoms, 180 k-points) on 16 vCPUs (AMD EPYC), summing to 16 min.", "r²SCAN single point (10 atoms, 144 k-points): 9 s on 4 vCPUs (AMD EPYC).", "Together these used 7.9 vCPU-hours.", "Its runs, timed or not, include those on the perfect crystal."]}}